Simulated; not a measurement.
{"formula": "CsNpGeI6", "space_group": "C2", "property": "magnetic ground state among collinear orders", "method": {"name": "r²SCAN+rVV10", "program": "dft", "known_error": "On compounds of Ce, Yb and the actinides in our tests, it told rightly whether a magnet has a net moment or is an antiferromagnet in 29 of 41, and gave moments to 30 of 43 that have no magnetic order."}, "notes": ["The moments are spins alone, and a site's is that within a sphere whose radius is about 0.4 of its atom's shortest bond.", "The values with spin–orbit coupling rest on a further run, with no atom moved and the spins started along c. All the others leave it out. A small change in an actinide's spin doesn't show that the coupling matters little.", "A partly filled 5f shell has several states in r²SCAN, and a calculation can end in one that is up to 0.1 eV per atom above the lowest, with another gap and another ranking of the magnetic orders.", "The moments on neptunium are the spins alone, without the orbital moment, which opposes the spin and is usually as large or larger. The real moments on neptunium, and their order, may be quite different, or they may vanish.", "r²SCAN puts the filled 5f levels of neptunium too high and the empty ones too low, so the real gap may be much wider than r²SCAN's, as it was by 1.5 to 2 eV in our tests of three dioxides."], "caution": "Some of these results are doubtful; see the notes after them.", "values": {"magnetic_order": "ferromagnetic", "kind_of_order_is_decided_in_this_method": false, "net_moment_μB_per_formula_unit": 4.0, "magnetisation_T": 0.11, "site_moments_μB": {"Np": 3.85}, "with_spin_orbit": {"sizes_of_spin_moments_μB": {"Np": 3.71}, "net_spin_moment_μB_per_formula_unit": 3.88}, "without_it_on_the_same_k_points": {"sizes_of_spin_moments_μB": {"Np": 3.85}, "net_spin_moment_μB_per_formula_unit": 4.0}, "list_of_orders": [{"order": "spins opposed in none of the Np–Np pairs at 7.93 Å and all at 7.95 Å", "energy_meV_per_magnetic_atom": -0.1}, {"order": "spins opposed in all of the Np–Np pairs at 7.93 Å and all at 7.95 Å", "energy_meV_per_magnetic_atom": 0.0}, {"order": "spins opposed in all of the Np–Np pairs at 7.93 Å and none at 7.95 Å", "energy_meV_per_magnetic_atom": 0.0}, {"order": "parallel spins", "energy_meV_per_magnetic_atom": 0}]}, "structure": {"cell": {"a": 8.05, "b": 13.655, "c": 7.951, "beta": 89.58}, "sites": [["Cs", "2a", 0, 0, 0], ["Np", "2b", 0, 0.331, 0.5], ["Ge", "2b", 0, 0.6659, 0.5], ["I", "4c", 0.1219, 0.5037, 0.2755], ["I", "4c", 0.1838, 0.8081, 0.2795], ["I", "4c", 0.2047, 0.1872, 0.2743]], "relaxed_in": "r²SCAN+rVV10", "starting_structure": "a calculated one from the Alexandria database"}, "ground_state": {"method": "r²SCAN+rVV10", "program": "dft", "energy_above_hull_meV_per_atom": 53}, "notes_on_the_results": {"notes": ["By their coarse meshes of k-points, the list's energies can be several meV off.", "The magnetic order is undecided, since the orders that were compared may have ended in different structures or states. The values are for the one that ends lowest.", "This is the lowest state found from ten collinear starts. The list's distances and energies, per Np, are from rougher runs with fewer k-points, on the structure relaxed from parallel spins. With the two compared states relaxed and with the full k-points, the best other state lies 109 meV per Np higher. The list leaves out further states, from 0.0 up.", "The spins lie far apart for so large a coupling. So the final difference probably comes from a distortion or a state that only one of the orders reached."]}}